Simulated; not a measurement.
{"formula": "ThRhSb", "space_group": "F-43m", "property": "surface energy and band edges", "of": {"face": "(1 1 0)", "termination": "ThRhSb, with ThRhSb at 2.36 Å beneath it as cut"}, "method": {"name": "r²SCAN+rVV10 on a slab, with HSE06 for the band edges that are marked so", "program": "dft", "known_error": "In our tests on ten faces, ionisation energies were on average 0.4 eV off in HSE06 and 0.8 in r²SCAN, and up to 1.1 and 1.7 too low (MgO), and seven faces' affinities 0.3 and 0.4 eV off on average, and up to 0.9 and 1.2; the surface energy is untested."}, "notes": ["The band edges are the crystal's own, and leave out the face's states in the gap.", "The cut breaks 12.7 Th–Sb (3.34 Å), 6.3 Rh–Sb (2.89 Å) and 6.3 Th–Rh (2.89 Å) bonds per nm², for the two new faces together.", "The slab is bare and stoichiometric. A learned potential (PET-OMat) chose its cut and starting positions, from which r²SCAN+rVV10 relaxed it, with its middle held. A reconstruction may have been missed.", "The values leave out spin–orbit coupling.", "The remaining notes are on the crystal's structure and ground state.", "Without spin–orbit coupling, a narrow gap in r²SCAN+rVV10 of a compound of Sb, Te, Hg or Tl can be too wide as well as too narrow."], "structure": {"cell": {"a": 6.679}, "sites": [["Th", "4a", 0, 0, 0], ["Rh", "4c", 0.25, 0.25, 0.25], ["Sb", "4b", 0.5, 0.5, 0.5]], "relaxed_in": "r²SCAN+rVV10", "starting_structure": "a calculated one from the Materials Project", "slab": {"atoms": 30, "thickness_A": 23.6, "surface_cell": {"a": 4.72, "b": 6.68, "gamma": 90.0}}}, "values": {"surface_energy_J_per_m2": 1.4, "ionisation_energy_eV": 3.87, "electron_affinity_eV": 2.96, "ionisation_energy_hse06_eV": 3.9, "electron_affinity_hse06_eV": 2.71, "gap_at_face_eV": 0.4, "filled_surface_states_above_valence_top_eV": 0.2, "empty_surface_states_below_conduction_bottom_eV": 0.3, "tensile_surface_stress_averaged_over_directions_N_per_m": 1.6, "outer_atoms_move_out_from_slab_middle_A": {"Th": -0.05, "Rh": -0.28, "Sb": 0.1}}, "ground_state": {"method": "r²SCAN+rVV10", "program": "dft", "energy_above_hull_meV_per_atom": 0, "magnetic_order": "none"}, "notes_on_the_results": {"notes": ["The band edges in HSE06 rest on its gap for the crystal, of 1.19 eV. In our tests on eight semiconductors of Ru or Ir, HSE06's gaps were 0.3 eV wider than measured on average, and r²SCAN's were the nearer in six."]}, "run_times": {"this_property": ["The learned potential PET-OMat, first guess at the structure, which DFT may not use (3 atoms): 7 s on 4 vCPUs (AMD EPYC).", "The learned potential PET-OMat, screening and relaxations of candidate slabs, 3 runs (at most 128 atoms): from 20 s (1 face) to 84 s (8 faces) on 16 vCPUs (AMD EPYC), summing to 2.3 min.", "r²SCAN+rVV10 relaxation in a fixed cell, 10 runs (cell with vacuum): from 14 s (12 atoms, 25 k-points, 5 steps) to 56 s (21 atoms, 64 k-points, 5 steps) on 16 vCPUs (AMD EPYC), summing to 5.2 min.", "r²SCAN+rVV10 single point, 14 runs: from 16 s (12 atoms, 144 k-points, cell with vacuum) to 1.9 min (36 atoms, 84 k-points, cell with vacuum) on 16 vCPUs, summing to 9.3 min.", "r²SCAN+rVV10 single point, 12 runs: from 9 s (3 atoms, 450 k-points) to 42 s (3 atoms, 2,448 k-points) on 4 vCPUs (AMD EPYC), summing to 4.7 min.", "r²SCAN+rVV10 single point with band energies, 2 runs (cell with vacuum): 55 s (30 atoms, 30 k-points, bands at 22 k-points) and 65 s (42 atoms, 25 k-points, bands at 16 k-points) on 16 vCPUs (AMD EPYC).", "r²SCAN+rVV10 single point with band energies (3 atoms, 6×6×6 k-mesh, bands at 1 k-point): 5 s on 4 vCPUs (AMD EPYC).", "HSE06 single point with band energies (3 atoms, 6×6×6 k-mesh, bands at 3 k-points): 14 s on 16 vCPUs (AMD EPYC).", "HSE06 single point, 4 runs (cell with vacuum): from 31 s (12 atoms, 25 k-points) to 1.8 min (30 atoms, 9 k-points) on 16 vCPUs (AMD EPYC), summing to 4.2 min.", "Together these used 6.5 vCPU-hours.", "These runs were for 5 cuts of its faces together."]}}